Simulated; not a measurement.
{"formula": "Li4TiTe3O12", "space_group": "P2", "property": "band gap", "method": {"name": "HSE06, without phonons or spin–orbit coupling, but for the values that name the coupling", "program": "dft", "known_error": "In our tests on 25 oxides of early transition metals to which it gave 2 to 4 eV, HSE06 missed the measured gap, mostly an edge of absorption, by 0.4 eV on average, and was usually too wide."}, "notes": ["HSE06's band edges were sought on its k-mesh, at points where the ground state's bands lie at or near their edges, and where its own levels pointed to a narrower gap. So a place that symmetry doesn't fix is usually taken from those bands, and is only rough.", "The change that spin–orbit coupling makes to the gap is from HSE06 made self-consistent with it.", "Coordinates of k are in the reciprocal axes of the conventional cell."], "values": {"band_gap_eV": 3.2, "gap_type": "indirect", "valence_top_at": "near k = (0.13, 0.5, 0.29)", "conduction_bottom_at": "zone-boundary point k = (0.5, 0.5, −0.5)", "least_direct_gap_eV": 3.4, "least_direct_gap_at": "zone-boundary point k = (0.5, 0, −0.5)", "band_gap_with_spin_orbit_eV": 3.2, "least_direct_gap_with_spin_orbit_eV": 3.4}, "structure": {"cell": {"a": 4.995, "b": 8.794, "c": 5.128, "beta": 94.95}, "sites": [["Li", "1a", 0, 0, 0], ["Li", "1b", 0, 0.3889, 0.5], ["Li", "1c", 0.5, 0.82, 0], ["Li", "1d", 0.5, 0.5467, 0.5], ["Ti", "1a", 0, 0.5862, 0], ["Te", "1b", 0, 0.771, 0.5], ["Te", "1c", 0.5, 0.2911, 0], ["Te", "1d", 0.5, 0.0907, 0.5], ["O", "2e", 0.1961, 0.6033, 0.6881], ["O", "2e", 0.2188, 0.7434, 0.2102], ["O", "2e", 0.2082, 0.9156, 0.7005], ["O", "2e", 0.2677, 0.4386, 0.1342], ["O", "2e", 0.2826, 0.1348, 0.1453], ["O", "2e", 0.2947, 0.2654, 0.6625]], "relaxed_in": "r²SCAN", "starting_structure": "a calculated one from the Materials Project"}, "ground_state": {"method": "r²SCAN", "program": "dft", "energy_above_hull_meV_per_atom": 44, "band_gap_eV": 2.21, "band_gap_with_spin_orbit_eV": 2.2, "magnetic_order": "none"}, "run_times": {"this_property": ["HSE06 single point with band energies, 2 runs (20 atoms): 17 s (18 k-points, bands at 2 k-points) and 44 s (48 k-points, bands at 6 k-points) on 16 vCPUs (Intel Xeon).", "HSE06+SOC single point with band energies (20 atoms, 18 k-points, bands at 2 k-points): 2.0 min on 16 vCPUs (Intel Xeon).", "Together these used 48 vCPU-minutes."]}}